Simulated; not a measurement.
{"material": "Pnma ZrGe(001) on Fm-3m Rh₂P(111)", "family": "joints between two conductors", "design": {"substrate": "Rh2P", "film": "ZrGe", "fit": 1}, "method": "One abrupt interface between two stoichiometric slabs in vacuum, at 0 K, with the film strained to the substrate. Indices are on the axes of each space group's standard setting. Each crystal was relaxed beforehand in r²SCAN+rVV10 in VASP. The learned potential PET-MAD ranked its faces and endings, and with D3 chose the arrangement, and but for magnetic metals and some other magnets set the film's thinning and inner displacements and each slab's far face, which DFT holds as they are. r²SCAN+rVV10 in our DFT code (PAW, 480 eV, dipole correction) relaxed up to 6 Å on each side of the interface, and the same atoms of each slab alone, for up to three pairs of endings. The values are those of the pair with the highest work of separation less the cost of its two cuts, which is the potential's less what the bare slabs gain in DFT.", "check_against_measurements": {"summary": "The works were compared with published values for 30 pairs. The 6 pairs of solid elements, whose values rest on estimated surface energies, were 0.27 J/m² off (root mean square), but the 24 of a metal on a carbide, nitride or boride, mostly measured as liquid drops and then raised by 28% (the median by which the solid metals' calculated surface energies exceed their liquids' measured surface tensions), were 1.3 J/m² too high on average, and their differences hardly beat predicting none (1.15 against 1.26 J/m²). The work functions of 41 faces, nearly all of elements, were 0.31 eV off, and 0.11 eV too low on average. Works between other compounds, and the distance, are unchecked. About a fifth of the library was added after this comparison: most of its magnets, ordered alloys and semimetals, every crystal of over 24 atoms, and those with Pr, Nd or a noble gas.", "properties": {"work of separation": {"bar": "missed, with an error in a change of 1.18 J/m², against a bar of 0.45 and 1.44 for predicting no change", "least_change_taken_as_resolved": "1.45 J/m²"}, "contact potential": {"bar": "missed, with an error in a change of 0.41 eV, against a bar of 0.30 and 0.82 for predicting no change", "least_change_taken_as_resolved": "0.45 eV"}}}, "warnings": ["Nothing tests how far the two crystals would react in time, or whether this interface could be grown. Other faces, endings or oxygen contents can give very different values."], "substrate": {"formula": "Rh2P", "space_group": "Fm-3m", "lattice_lengths_A": [5.498, 5.498, 5.498], "face": "(111)", "cells_in_the_ending": 1, "outer_planes_before_relaxing": "Rh, P at 0.8 Å, Rh at 1.6 Å", "on_the_relaxed_bare_face": "each element's outermost atom lies at a depth of 0.0 Å for Rh and 0.7 Å for P", "bare_work_function_eV": 4.71}, "film": {"formula": "ZrGe", "space_group": "Pnma", "lattice_lengths_A": [7.081, 3.903, 5.399], "face": "(001)", "cells_in_the_ending": 1, "outer_planes_before_relaxing": "ZrGe, ZrGe at 1.2 Å, ZrGe at 2.8 Å", "on_the_relaxed_bare_face": "each element's outermost atom lies at a depth of 0.0 Å for Ge and 0.1 Å for Zr", "note": "The lattice lengths are the unstrained crystal's, and the bare levels the strained film's.", "bare_work_function_eV": 3.95}, "fit": "1 cell of ZrGe(001) on 2 of Rh₂P(111), with [010] along [10-1], in 26.2 Å² and 44 atoms; the film is strained by −0.4% and −4.9% in the plane and +1.3% along its normal", "values": {"work_of_separation_J_per_m2": 2.95, "shortest_distance_across_A": 2.55, "contact_potential_eV": -0.76}, "standard_errors": {}, "definitions": {"work_of_separation_J_per_m2": "The energy to part the interface into two relaxed slabs, with the film still strained.", "shortest_distance_across_A": "The shortest distance between an atom of the substrate and one of the film.", "contact_potential_eV": "The film's work function less the substrate's, on the bare faces that join."}, "search": ["the learned potential PET-MAD, with D3's dispersion, relaxed 32 placings, and has a work of separation of 3.20 J/m² for this one", "Rh₂P ends, before relaxing and in one cell of its face, in Rh, P at 0.8 Å, Rh at 1.6 Å", "ZrGe ends, before relaxing and in one cell of its face, in ZrGe, ZrGe at 1.2 Å, ZrGe at 2.8 Å"], "other_endings": [], "bonding": "shortest distance across 2.55 Å (Ge–Rh, the film's atom first); contacts within 1.17 times their covalent radii and 0.7 Å of both atoms' shortest: Ge–Rh 11.5 per nm² at 2.55–2.60 Å, Zr–P 3.8 per nm² at 2.70 Å, Zr–Rh 15.3 per nm² at 2.81–3.22 Å", "structure": {"cell_A": [[3.888, 0.0, 0.0], [0.0, 6.734, 0.0], [0.0, 0.0, 38.4]], "symbols": "Rh P Rh Rh P Rh Rh P Rh Rh P Rh Rh P Rh Rh P Rh Rh P Rh Rh P Rh Zr Ge Ge Zr Zr Ge Ge Zr Zr Ge Ge Zr Zr Ge Ge Zr Zr Ge Ge Zr", "substrate_atoms": 24, "positions_from_the_learned_potential_A": [[0.0, 2.24, 6.73], [0.0, 6.73, 7.45], [1.95, 1.12, 8.27], [0.0, 6.73, 9.83], [1.94, 1.12, 10.62], [0.0, 2.24, 11.41], [1.94, 1.13, 12.98], [3.89, 2.25, 13.78], [3.89, 0.0, 14.53], [3.89, 2.21, 16.16], [3.89, 6.71, 16.88], [1.94, 1.13, 17.84], [1.95, 5.61, 6.73], [1.95, 3.36, 7.45], [0.0, 4.49, 8.27], [1.94, 3.37, 9.83], [3.89, 4.49, 10.62], [1.94, 5.61, 11.41], [3.89, 4.48, 12.99], [1.94, 5.61, 13.76], [1.94, 3.36, 14.58], [1.94, 5.64, 16.12], [1.94, 3.39, 16.92], [3.89, 4.51, 17.68], [1.93, 6.67, 31.58], [3.88, 4.88, 31.67], [3.88, 1.71, 31.02], [1.94, 3.48, 30.4], [3.88, 5.85, 29.01], [1.93, 1.0, 28.95], [1.93, 4.34, 27.8], [3.88, 2.45, 27.7], [1.93, 0.1, 26.29], [3.88, 4.97, 26.17], [3.88, 1.6, 25.09], [1.93, 3.47, 24.98], [3.88, 5.81, 23.56], [1.94, 1.01, 23.48], [1.94, 4.36, 22.34], [3.88, 2.48, 22.16], [1.94, 0.1, 20.91], [3.88, 5.14, 20.15], [3.88, 1.37, 19.49], [1.94, 3.39, 19.64]], "relaxed_positions_A": [[0.0, 2.24, 6.73], [0.0, 6.73, 7.45], [1.95, 1.12, 8.27], [0.0, 6.73, 9.83], [1.94, 1.12, 10.62], [0.0, 2.24, 11.41], [1.94, 1.13, 12.99], [3.89, 2.25, 13.8], [3.89, 0.01, 14.55], [3.89, 2.23, 16.2], [3.89, 6.72, 16.89], [1.94, 1.09, 17.88], [1.95, 5.61, 6.73], [1.95, 3.36, 7.45], [0.0, 4.49, 8.27], [1.94, 3.37, 9.83], [3.89, 4.49, 10.62], [1.94, 5.61, 11.41], [3.89, 4.49, 12.99], [1.94, 5.61, 13.77], [1.94, 3.36, 14.59], [1.94, 5.64, 16.15], [1.94, 3.4, 16.93], [3.89, 4.54, 17.75], [1.94, 6.64, 31.61], [3.88, 4.85, 31.7], [3.89, 1.68, 31.05], [1.94, 3.45, 30.43], [3.88, 5.81, 29.04], [1.94, 0.97, 28.98], [1.94, 4.31, 27.83], [3.88, 2.42, 27.73], [1.94, 0.07, 26.32], [3.88, 4.93, 26.2], [3.88, 1.57, 25.12], [1.94, 3.44, 25.0], [3.88, 5.74, 23.56], [1.94, 0.93, 23.5], [1.94, 4.28, 22.33], [3.88, 2.4, 22.16], [1.94, 0.04, 20.92], [3.89, 5.01, 20.31], [3.89, 1.31, 19.52], [1.94, 3.29, 19.64]], "largest_force_eV_per_A": 0.037}, "run_times": ["structure search with the learned potential PET-MAD and D3 (44 atoms): 146 s on 16 vCPUs (AMD EPYC).", "r²SCAN+rVV10 relaxation of a slab in our DFT code, 3 runs (20 to 44 atoms): 20 to 136 s each on 16 vCPUs (AMD EPYC, Intel Xeon).", "r²SCAN+rVV10 single point of a slab in our DFT code, 3 runs (20 to 44 atoms): 33 to 71 s each on 16 vCPUs (AMD EPYC, Intel Xeon)."]}